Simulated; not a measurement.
{"formula": "TlBe2NpCl8", "space_group": "R-3", "property": "relaxed structure and formation energy", "method": {"name": "r²SCAN+U (U = 1 eV on Np)", "program": "dft", "known_error": "On 18 oxides and halides of Np and Pu in our tests, each left out of the fit of its elements' energies, it missed measured formation enthalpies by 0.04 eV per atom on average, but, partly against estimated enthalpies, it put some halides 0.05 to 0.27 too low."}, "notes": ["A learned potential took the relaxation's first steps, and DFT finished it. No distortion of lower symmetry was looked for, except any that an order of spins or orbitals brings, so the crystal may be unstable against one.", "The values with spin–orbit coupling rest on a further run, with no atom moved and the spins started along c. All the others leave it out.", "The hull is built from a list of measured and predicted phases of these elements, in the same method. Most of those were relaxed by a learned potential and then loosely by DFT, which in a few left the potential's cell as it was.", "The energies of the metals with a U, and of O₂, F₂ and Cl₂, each have a shift that is fitted to measured formation enthalpies.", "In our tests on halides, partly against estimated enthalpies, the method favoured trivalent Np too much, by up to 0.25 eV per atom, which bears on the energy above the hull.", "A label such as Cl1 counts that element's sites, in the structure's order.", "The formation energy is relative to hcp Tl, hcp Be, Np's fitted energy and Cl₂'s fitted energy.", "Our list of phases has no other structure of this formula, so none was compared.", "The moments on neptunium are the spins alone, without the orbital moment, which opposes the spin and is usually as large or larger. The real moments on neptunium, and their order, may be quite different, or they may vanish.", "Neptunium has no stable isotope, so this crystal is radioactive.", "The formation energy isn't corrected for spin–orbit coupling.", "In our tests on NpO₂ and PuO₂, the gap in r²SCAN+U was 0.9 to 1.4 eV too narrow (against the measured gaps in McCleskey et al., J. Appl. Phys. 113, 013515, 2013).", "r²SCAN+U can choose the wrong magnetic order, or give one to a crystal that really has none."], "caution": "Some of these results are doubtful; see the notes after them.", "structure": {"cell": {"a": 6.186, "c": 27.739}, "sites": [["Tl", "3a", 0, 0, 0], ["Be", "6c", 0, 0, 0.2546], ["Np", "3b", 0, 0, 0.5], ["Cl", "6c", 0, 0, 0.3242], ["Cl", "18f", 0.0154, 0.3187, 0.7727]], "relaxed_in": "r²SCAN+U (U = 1 eV on Np)", "before_relaxation": {"source": "a calculated one from the Alexandria database", "space_group": "R-3", "cell": {"a": 6.218, "c": 29.562}, "sites": [["Tl", "3a", 0, 0, 0], ["Be", "6c", 0, 0, 0.2491], ["Np", "3b", 0, 0, 0.5], ["Cl", "6c", 0, 0, 0.3149], ["Cl", "18f", 0.0065, 0.3142, 0.7759]]}}, "values": {"formation_energy_eV_per_atom": -1.795, "energy_above_hull_meV_per_atom": 56, "band_gap_eV": 2.86, "gap_is_direct": false, "least_direct_gap_eV": 2.87, "density_g_per_cm3": 4.03, "volume_Å3_per_atom": 25.53, "magnetic_order": "ferromagnetic", "kind_of_order_is_decided_in_this_method": false, "net_moment_μB_per_formula_unit": 4.0, "band_gap_with_spin_orbit_eV": 2.81, "dimensions_of_bonding": 3, "is_polar": false, "nearest_neighbours_Å": {"Be–Cl": 1.93, "Np–Cl": 2.77, "Tl–Cl": 3.58}, "neighbours": {"Tl": "12 Cl (6 at 3.58 and 6 at 3.59 Å) [TlCl₁₂ cuboctahedron]", "Be": "4 Cl (1 at 1.93 and 3 at 2.07 Å) [BeCl₄ tetrahedron]", "Np": "6 Cl at 2.77 Å [NpCl₆ octahedron]", "Cl1": "1 Be at 1.93 Å and 3 Tl at 3.58 Å", "Cl2": "1 Be at 2.07 Å, 1 Np at 2.77 Å and 1 Tl at 3.59 Å"}, "lowest_mixture_of_other_formulas": [{"formula": "TlBeCl3", "space_group": "C2/m", "share_of_atoms": 0.417, "formation_energy_eV_per_atom": -1.492, "structure_is_from": "OQMD"}, {"formula": "NpCl3", "space_group": "P6_3/m", "share_of_atoms": 0.333, "formation_energy_eV_per_atom": -2.461, "structure_is_from": "the Materials Project"}, {"formula": "BeCl2", "space_group": "I4_1/acd", "share_of_atoms": 0.25, "formation_energy_eV_per_atom": -1.635, "structure_is_from": "the Materials Project"}], "energy_above_that_mixture_meV_per_atom": 56}, "notes_on_the_results": {"notes": ["The lowest orders that were compared lie within 1 meV per magnetic atom of each other, so in this method the crystal would order only below about 10 K, if at all, unless other pairs of spins couple more strongly.", "Through its 12 Cl, Tl shares edges with 6 Tl and 6 Be, and corners with 6 Np. Through its 4 Cl, Be shares edges with 3 Tl, and corners with 3 Np. Through its 6 Cl, Np shares corners with 6 Tl and 6 Be.", "The magnetic order is undecided, since the lowest states are too close to rank with confidence.", "Occupations of the f shells' natural orbitals, out of 1 for each spin, with U = 1 eV on Np: Np, majority 1.00 × 4, 0.04 × 2, 0.01 and minority 0.03 × 3, 0.01 × 3, 0.00. These 5f orbitals are found without spin–orbit coupling, which would mix them, so the real states are combinations of them.", "The electrons with a U may settle in several states, and this is the lowest that a search found in this cell.", "The band gap is indirect, from the zone-boundary point k = (0, 0, 1.5) to the zone-boundary point k = (0, 0.5, 1). Both edges of the gap belong to the majority spin. The least direct gap within one spin lies at the zone-boundary point k = (0, 0, 1.5). Here k is in the reciprocal axes of the conventional cell."]}, "run_times": {"relaxation_and_ground_state": ["The learned potential PET-OMat, first guess at the structure, which DFT may not use (12 atoms): 8 s on 4 vCPUs (AMD EPYC).", "r²SCAN+U single point, 7 runs (spin-polarised): from 16 s (12 atoms, 32 k-points) to 20 s (24 atoms, 16 k-points, light settings) on 4 vCPUs, summing to 2.1 min.", "r²SCAN+U single point, 2 runs (24 atoms, 16 k-points, spin-polarised, light settings): 33 to 40 s each on 16 vCPUs (Intel Xeon).", "r²SCAN+U search for the lowest filling of the orbitals, 2 runs (12 atoms, 16 k-points, spin-polarised, light settings): 26 to 27 s each on 4 vCPUs (Intel Xeon).", "r²SCAN+U relaxation, 3 runs (spin-polarised): from 83 s (12 atoms, 196 k-points, 2 steps) to 1.8 min (12 atoms, 32 k-points, 15 steps) on 16 vCPUs (Intel Xeon), summing to 4.8 min.", "r²SCAN+U single point with band energies, 2 runs (12 atoms, 196 k-points, spin-polarised): 42 s (bands at 37 k-points) and 47 s (bands at 52 k-points) on 16 vCPUs (Intel Xeon).", "r²SCAN+U single point with band energies (12 atoms, 25 k-points, bands at 13 k-points, spin-polarised): 48 s on 4 vCPUs (Intel Xeon).", "r²SCAN+U+SOC single point with band energies (12 atoms, 25 k-points, bands at 13 k-points): 41 s on 16 vCPUs (Intel Xeon).", "Together these used 2.4 vCPU-hours."]}}